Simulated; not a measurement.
{"formula": "SrMgAsF", "space_group": "P4/nmm", "property": "spin–orbit splittings at the band edges", "method": {"name": "r²SCAN with spin–orbit coupling", "program": "dft", "known_error": "In our tests on 11 semiconductors with no atom heavier than tellurium, r²SCAN's split-off energies were typically 5% under the measured ones (in Carrier and Wei, arXiv:cond-mat/0403409), while its gaps are usually too narrow, and its spin splittings have had only one test against measurement (Sakano et al., arXiv:1205.3005)."}, "notes": ["The bands, and so the gap, were made self-consistent with spin–orbit coupling, with no atom moved.", "The crystal has an inversion, which with time reversal keeps every level twofold, so no band's spins are split.", "The remaining notes are on the crystal's structure and ground state.", "The gap in r²SCAN is typically 20 to 30% too narrow, by our tests."], "values": {"r²SCAN_gap_without_the_coupling_eV": 1.94, "r²SCAN_gap_with_the_coupling_eV": 1.86, "valence_top_at": "Γ", "conduction_bottom_at": "Γ", "valence_spin_splitting_meV": 0, "valence_spin_splitting_coefficient_α_eV_Å": 0, "conduction_spin_splitting_meV": 0, "conduction_spin_splitting_coefficient_α_eV_Å": 0}, "structure": {"origin_choice": 2, "cell": {"a": 4.261, "c": 9.153}, "sites": [["Sr", "2c", 0.25, 0.25, 0.3567], ["Mg", "2a", 0.75, 0.25, 0], ["As", "2c", 0.25, 0.25, 0.8263], ["F", "2b", 0.75, 0.25, 0.5]], "relaxed_in": "r²SCAN", "starting_structure": "a calculated one, made by putting other elements into a structure from the Materials Project or the Crystallography Open Database and relaxing it with the learned potential PET-OMat"}, "ground_state": {"method": "r²SCAN", "program": "dft", "energy_above_hull_meV_per_atom": 19, "magnetic_order": "none"}, "notes_on_the_results": {"notes": ["Without the coupling, neither edge is a threefold level that lies clear of the other bands, so no split-off energy is given."]}, "run_times": {"this_property": ["r²SCAN+SOC single point with band energies (8 atoms, 64 k-points, with a search for the band edges over many further k-points): 8 s on 16 vCPUs (AMD EPYC)."]}}